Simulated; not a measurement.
{"formula": "La6Bi3Te2Se", "space_group": "C2/m", "property": "Bader charges", "method": {"name": "r²SCAN+rVV10, with Bader's analysis of the density", "program": "our DFT code", "known_error": "In our tests on over 100 crystals, our DFT code's and VASP's mean charges of an element differed by 0.01 e in the median, and by about 0.3 e at most, in perchlorates, where our DFT code's match a calculation with all the electrons."}, "notes": ["A Bader charge is not an oxidation state: in a salt it's usually smaller, and in an alloy it also counts how the atoms share the space.", "Our own script averages the atoms' charges, and gives any maximum of the density on a bond between two like atoms of a non-metal or metalloid to those atoms.", "Electrons between the atoms, as in an electride, count as an atom's unless the density has a maximum there.", "The values leave out spin–orbit coupling."], "values": {"mean_charges_e": {"La": 1.53, "Bi": -1.62, "Te": -1.42, "Se": -1.51}, "mean_basin_volumes_Å3": {"La": 24.9, "Bi": 45.7, "Te": 43.1, "Se": 36.4}}, "structure": {"cell": {"a": 19.946, "b": 4.597, "c": 9.151, "beta": 102.85}, "sites": [["La", "4i", 0.1607, 0, 0.5795], ["La", "4i", 0.1657, 0, 0.0848], ["La", "4i", 0.4983, 0, 0.7375], ["Bi", "2a", 0, 0, 0], ["Bi", "4i", 0.3306, 0, 0.6648], ["Te", "4i", 0.3341, 0, 0.1667], ["Se", "2c", 0, 0, 0.5]], "relaxed_in": "r²SCAN+rVV10", "starting_structure": "a calculated one from the Alexandria database"}, "ground_state": {"method": "r²SCAN+rVV10", "program": "our DFT code", "energy_above_hull_meV_per_atom": 22, "magnetic_order": "none"}, "run_times": {"this_property": ["Our DFT code, r²SCAN+rVV10 single point with Bader charges (12 atoms, 240 k-points): 29 s on 16 vCPUs (AMD EPYC)."]}}